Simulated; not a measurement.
{"formula": "EuAu3In3", "space_group": "Pmmn", "property": "Bader charges", "method": {"name": "r²SCAN, with Bader's analysis of the density", "program": "our DFT code", "known_error": "In our tests on over 100 crystals, our DFT code's and VASP's mean charges of an element differed by 0.01 e in the median, and by about 0.3 e at most, in perchlorates, where our DFT code's match a calculation with all the electrons."}, "notes": ["Sites are numbered by element in the order of the structure's list, and are given only where an element's atoms differ by 0.05 e or more.", "A Bader charge is not an oxidation state: in a salt it's usually smaller, and in an alloy it also counts how the atoms share the space.", "Our own script averages the atoms' charges, and gives any maximum of the density on a bond between two like atoms of a non-metal or metalloid to those atoms.", "Electrons between the atoms, as in an electride, count as an atom's unless the density has a maximum there.", "The values leave out spin–orbit coupling.", "The remaining notes are on the crystal's structure and ground state.", "r²SCAN puts Eu's filled 4f levels too high, which narrows the gap of a compound of divalent Eu or closes it, and its volume can be 5% too small.", "r²SCAN can choose the wrong magnetic order in a metal."], "caution": "The crystal's structure or ground state is in some doubt; see the notes after the results.", "structure": {"origin_choice": 2, "cell": {"a": 4.558, "b": 7.72, "c": 9.183}, "sites": [["Eu", "2a", 0.25, 0.25, 0.2248], ["Au", "2b", 0.25, 0.75, 0.4473], ["Au", "4e", 0.25, 0.0151, 0.9092], ["In", "2b", 0.25, 0.75, 0.1325], ["In", "4e", 0.25, 0.0492, 0.6153]], "relaxed_in": "r²SCAN", "starting_structure": "a calculated one from the Materials Project"}, "values": {"mean_charges_e": {"Eu": 1.43, "Au": -0.97, "In": 0.5}, "charges_of_unlike_sites_e": {"Au1": -1.19, "Au2": -0.87, "In1": 0.7, "In2": 0.4}, "mean_basin_volumes_Å3": {"Eu": 21.5, "Au": 26.1, "In": 20.6}}, "ground_state": {"method": "r²SCAN", "program": "our DFT code", "energy_above_hull_meV_per_atom": 0, "magnetic_order": "antiferromagnetic", "kind_of_order_is_decided_in_this_method": false}, "notes_on_the_results": {"notes": ["The remaining notes are on the crystal's structure and ground state.", "The magnetic order is undecided, since the lowest states are too close to rank with confidence.", "Spin–orbit coupling takes the ground state's density of states at the Fermi level from 0.41 to 0.51 per eV per atom."]}, "run_times": {"this_property": ["Our DFT code, r²SCAN single point with Bader charges (28 atoms, 160 k-points, spin-polarised): 3.1 min on 16 vCPUs (AMD EPYC)."]}}